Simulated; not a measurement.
{"formula": "Gd2Zn17", "space_group": "R-3m", "property": "orbital make-up of the electronic states", "method": {"name": "r²SCAN, with Löwdin's projections of the states", "program": "our DFT code", "known_error": "In our tests on 61 crystals, our DFT code and VASP agreed within 0.05 eV on a centre and 1 point on a share nine times in ten, but another choice of orbitals often changes a share by 10 to 60% of itself, and typically moves a centre by 0.1 eV, or by 0.3 for an early metal's d and 0.7 for a metal's p."}, "notes": ["Our DFT code projects the states on free atoms' orbitals, made orthogonal by Löwdin's method, and our own script averages over energy, so counts and shares are approximate.", "A shell's centre is the mean energy of the middle 80% of its filled states, over all its element's atoms, and its marks are the means around their 10% and 90% points. Its count includes its share of the bonds, so a formally empty shell has one too.", "In our tests against measurement (in arXiv:1505.05245 and arXiv:2007.11150), r²SCAN put the d states of Zn and Cd 1.6 to 3.2 eV too high.", "r²SCAN puts Gd's filled 4f states about 3 eV too high, and its empty ones too low.", "Energies are from the Fermi level, and states are counted down to −12 eV, or −17 for Gd 5d and Zn 3d. A shell may have gaps between its marks, so its centre is a mean and needn't be a level. Weight in a distant band can pull a mark far out, and the centre too.", "Densities of states are of both spins, and are converged to about 5%, except beside narrow peaks and in dips. Those at the Fermi level are averaged over about 0.1 eV, so beside a steep edge they take in its tail.", "The d shell of Gd is wide enough to take in part of the neighbours' states, so its weight in the filled states and at the Fermi level can be too high.", "These states are calculated without spin–orbit coupling, which would split Gd 4f.", "The remaining notes are on the crystal's structure and ground state.", "r²SCAN can choose the wrong magnetic order in a metal."], "caution": "Some of these results are doubtful; see the notes after them.", "values": {"filled_shells": {"Gd 5d": {"electrons_per_atom": 3.2, "centre_eV": -2.14, "lower_mark_eV": -6.8, "upper_mark_eV": -0.4}, "Gd 4f": {"electrons_per_atom": 7.0, "centre_eV": -5.49, "lower_mark_eV": -5.5, "upper_mark_eV": -5.4}, "Zn 3d": {"electrons_per_atom": 10.0, "centre_eV": -7.75, "lower_mark_eV": -8.5, "upper_mark_eV": -7.2}}, "states_at_the_fermi_level_per_eV_per_atom": 0.21, "mean_states_per_eV_per_atom_in_ranges_from_the_fermi_level": {"−1.5 to 0 eV": 0.33, "−0.3 to 0 eV": 0.26, "0 to 0.3 eV": 0.18, "0 to 1.5 eV": 0.28}, "shares_at_the_fermi_level_percent": {"Gd 5d": 33, "Zn 3d": 2, "Gd 4f": 2, "the rest": 63}, "states_at_the_fermi_level_per_eV_per_atom_of_its_element": {"Gd 5d": 0.66, "Gd 4f": 0.035, "Zn 3d": 0.005}}, "structure": {"cell": {"a": 8.877, "c": 12.995}, "sites": [["Gd", "6c", 0, 0, 0.3357], ["Zn", "6c", 0, 0, 0.099], ["Zn", "9d", 0.5, 0, 0.5], ["Zn", "18f", 0.2945, 0, 0], ["Zn", "18h", 0.1628, 0.8372, 0.4868]], "relaxed_in": "r²SCAN", "starting_structure": "a measured one from the Crystallography Open Database"}, "ground_state": {"method": "r²SCAN", "program": "our DFT code", "energy_above_hull_meV_per_atom": 0, "magnetic_order": "antiferromagnetic"}, "notes_on_the_results": {"notes": ["Within 1.5 eV of the Fermi level the density of states, per eV and atom and averaged over about 0.1 eV, is highest (1.30) at the upper end of that range. Within 1.5 eV of the Fermi level it is lowest (0.18) at +0.20 eV.", "The rest of the states lies in shells that aren't named, such as most elements' outer s, or in no orbital, as between the atoms. At the Fermi level it is so large that the named shells are a poor description. Most metals' empty p shells aren't projected on, so their neighbours' counts and shares take in part of that weight."]}, "run_times": {"this_property": ["Our DFT code, r²SCAN single point with density of states (38 atoms, 96 k-points, 560-point k-mesh for the density of states, spin-polarised): 13 min on 16 vCPUs (AMD EPYC)."]}}